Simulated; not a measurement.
{"formula": "BeTe", "space_group": "F-43m", "property": "the elastic constants, and the bulk, shear and Young's moduli", "method": {"name": "small strains, starting from the crystal as relaxed in PBE+D3", "program": "our DFT code", "run_in": "PBE+D3", "as_run": ["Our DFT code strained the relaxed crystal, in PBE+D3."], "in_general": "The cell is strained slightly along each independent direction, its atoms are relaxed, and the elastic constants are read from the stresses, in the ground state's own method and magnetic order. The moduli are Hill's means for a dense polycrystal at 0 K. They say how a perfect crystal gives at first, and nothing of when it yields or breaks. Our DFT code, VASP or ABINIT gives the forces and stresses, and our own scripts fit the constants to them. Outside our DFT code they also relax the atoms, and they correct VASP's stress for its cutoff."}, "notes": ["Our DFT code strained the relaxed crystal, in PBE+D3."], "structure": {"cell": {"a": 5.582}, "sites": [["Be", "4a", 0, 0, 0], ["Te", "4c", 0.25, 0.25, 0.25]], "relaxed_in": "PBE+D3", "starting_structure": "a calculated one from the Materials Project"}, "values": {"bulk_modulus_in_GPa": 62, "shear_modulus_in_GPa": 43, "Young's_modulus_in_GPa": 104}, "notes_on_the_results": {"notes": ["Elastic constants in GPa (atoms relaxed under strains of about 1%): C₁₁ = 103, C₁₂ = 41.2, C₄₄ = 53.5.", "A polycrystal, by Hill's mean: bulk modulus 61.7 GPa, shear modulus 42.8 GPa, Young's modulus 104 GPa, Poisson's ratio 0.22."]}, "run_times": {"this_calculation": ["Our DFT code, PBE+D3 relaxation in a fixed cell for the elastic constants, 2 runs (2 atoms, 432 k-points, 3 steps): 4 to 9 s each on 4 vCPUs (Intel Xeon)."]}}